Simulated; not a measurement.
{"film": "amorphous In–Ga–Zn oxide (In:Ga:Zn = 4:2:3)", "defect": "one added H", "method": "Plane-wave PAW DFT in VASP 6.6.1, with the potentials In_d, Ga_d_GW, Zn, O and H, at 450 eV, in a periodic amorphous cell of about 72 metal atoms, made self-consistent at the one k-point (¼, ¼, ¼). Each run begins with a rough one in PBEsol, which in a charged cell gives a BRMIX warning, as it starts from neutral atoms. Every run is a single point at a structure that r²SCAN relaxed in our DFT code, in a cell that a learned potential had quenched. A defect's structure is a minimum from a search about one site. It needn't be the lowest there, nor its charge the stable one. The cell has one defect for about 100 O, and a uniform background cancels any charge. Its O are matched to the perfect film's by the least movement, which also names any vacant site, and a distance from the defect is from the nearest of that site and its H. r²SCAN and LAK are meta-GGAs, and HSE06 is a screened hybrid. A shift is a core electron's binding energy, as XPS sees it, less its element's mean in the perfect cell. An initial-state shift has no hole, and is that of the depth of r²SCAN's 1s level, for the metals too. A shift with the hole comes from the cost in total energy of taking an electron from one atom's O 1s, In 3d, Ga 2p or Zn 2p shell and out of the cell, while the valence electrons relax, without spin, and the atoms and the other core electrons are held. That cost less the 1s level's depth is set against its mean over eight O, or two atoms of that metal, drawn at random from the perfect cell, and the difference is added to the initial-state shift. A defect's cell is aligned with the perfect one on the levels of the half of the atoms that lie furthest from the defect. The atoms described are any hydroxyl's O, the nearest metal to any H on metal and, where electrons are trapped, the nearby metal or pair of metals whose spheres gain most s electrons in r²SCAN. Beside an H, those must also match the metals that hold the electrons in our DFT code. If that leaves no O or no metal, the most changed one is added, which is that within 4 Å whose 1s level the defect moves most, up or down. In, Ga and Zn count as bonded to O within 2.65, 2.35 and 2.5 Å, and to H within 2.45, 2.2 and 2.25, and H to O within 1.3.", "film's_making": "The film is modelled by 6 cubic, periodic and stoichiometric cells of 168 atoms, with no surface and no hydrogen of their own. A learned potential cooled each from a melt, at 10 K/ps from 1,900 to 700 K, at no pressure. 2 more of this film's cells were dropped for beginning to crystallise. r²SCAN relaxed the cells to zero pressure, though a cube keeps a shear stress of about 1 GPa, and aged them: it put a vacancy (neutral, and +2) or a proton at each O, or a hydride beside each metal atom, relaxed, undid that and relaxed again, and kept any form that was over 0.04 eV lower with no O–O or metal–metal bond. A wider search can still find lower ones. A sputtered or ALD film isn't made so, and its structure may differ.", "known_errors": "An initial-state shift can have the wrong sign beside a defect: in our first 450 or so defects, r²SCAN's hole added 0.4 to 1.0 eV at a hydroxyl, and took 0.3 to 1.0 eV from a metal with trapped electrons, 0.2 ± 0.1 from a hydride's metal and 0.1 ± 0.2 from an O beside a vacancy. Beside a charged defect that was alone, with no free carriers, the shifts would be roughly 0.2 eV higher for each positive charge and lower for each negative one, which can be 100% of them, and that isn't added. The few drawn atoms leave the zero of the shifts with a hole unsure by about 0.04 eV, or 8% of a shift of 0.5 eV. In five defects' cells, a cutoff of 600 eV or four k-points moved r²SCAN's shifts by at most 0.01 eV, or 2% of their mean size. Between gases, such shifts were within about 5% of those of PySCF with all electrons, though each metal had only two or three gases. No larger cell was tried, and no second code has repeated a film.", "lab_check": "Against hydroxyls' measured O 1s shifts in eight crystalline hydroxides and oxyhydroxides, r²SCAN's were 14% (0.16 eV) off on average, mostly too small, which passes our bar of 25%. LAK's and HSE06's were 12% off. In amorphous InGaZnO₄, ZnGa₂O₄ and ZnAl₂O₄, seven separations of O 1s from a metal's line, less the same in that metal's own oxide, were 92% (0.23 eV) off in r²SCAN, which misses that bar, though the sources themselves scatter by 0.1 to 0.3 eV. The shifts of metal–metal bonds in GaSe and InSe had the right sign and were 33% too small, but are too few for a test. No shift at a vacancy or a hydride was checked.", "series": "XPS shifts: added H atoms in amorphous In–Ga–Zn oxide (In:Ga:Zn = 4:2:3)", "cell": {"name": "cell 4, site 132", "atoms_with_no_defect": "In32 Ga16 Zn24 O96", "side_Å": 12.96, "film's_density_g/cm³": 6.04}, "charge": "−1", "hydrogen_is": "a hydroxyl", "atoms_within_4_Å_of_the_defect_or_described_below,_by_their_numbers_in_this_cell,_xyz_in_Å": "H 168: 0.00 0.00 0.00; O 92: 0.91 -0.38 -0.18; O 155: -1.45 0.27 0.71; In 24: 1.18 -1.51 1.76; O 135: -0.70 2.15 -1.45; Zn 59: -2.70 -0.22 -0.63; In 8: 1.25 -1.89 -1.61; In 21: -1.45 2.42 0.50; O 121: 0.69 0.19 2.85; Zn 53: 2.91 0.45 -0.20; In 4: -1.37 0.07 2.86; O 112: -0.87 -2.05 2.48; O 147: 1.12 -3.13 0.40; O 148: 0.25 3.02 1.60; O 165: -2.25 -0.43 -2.58; In 3: -0.81 0.96 -3.23; O 132: 3.06 -0.58 1.54; O 102: 0.67 -0.77 -3.33; O 109: 2.54 2.40 -0.79; O 131: -0.61 -3.05 -1.88; O 153: 3.37 -1.04 -1.45; Zn 57: -0.61 -3.94 -0.13; Zn 52: -3.97 2.50 1.33", "about_this_form": ["In r²SCAN this form's highest filled level lies over the conduction edge or within 0.3 eV of it, so in a larger cell the band may take its electrons.", "Its H is bonded as at charge +1, and metals nearby trap the two further electrons. Except in Ga-rich films with no In, such forms nearly always lie over their site's form at +1 in HSE06, even with the Fermi level at the conduction edge."], "atoms": [{"line": "O 1s of atom 92", "is": "a hydroxyl's O", "neighbours_(and_how_many_O_each_metal_has)": "In at 2.11 Å (6 O), Zn at 2.17 Å (5 O), In at 2.27 Å (6 O); H at 1.003 Å", "from_the_defect_Å": 1.0, "in_the_perfect_film": "In at 2.12 Å (6 O), In at 2.14 Å (5 O), In at 2.20 Å (6 O), Zn at 2.26 Å (5 O)", "moved_from_there_Å": 0.17, "initial-state_shift_in_r²SCAN_eV": 0.06, "of_which_the_change_from_the_perfect_film_eV": 0.45, "shift_with_the_hole_eV": {"r²SCAN": 0.53, "LAK": 0.63, "HSE06": 0.52}}, {"line": "In 3d of atom 21", "is": "a metal with a share of the trapped electrons", "neighbours": "O at 2.10, 2.11 and 2.16 Å; nearest metal Zn at 2.65 Å", "from_the_defect_Å": 2.86, "in_the_perfect_film": "O at 2.07, 2.09, 2.14, 2.17 and 2.27 Å; nearest metal In at 3.20 Å", "moved_from_there_Å": 1.61, "s_electrons_gained_in_r²SCAN": 0.17, "initial-state_shift_in_r²SCAN_eV": -0.23, "of_which_the_change_from_the_perfect_film_eV": -0.01, "shift_with_the_hole_eV": {"r²SCAN": -0.83, "LAK": -0.89, "HSE06": -0.9}}, {"line": "Zn 2p of atom 52", "is": "a metal with a share of the trapped electrons", "neighbours": "O at 1.92, 2.01 and 2.09 Å; nearest metal In at 2.65 Å", "from_the_defect_Å": 4.87, "in_the_perfect_film": "O at 1.93, 2.03, 2.04 and 2.11 Å; nearest metal Zn at 3.10 Å", "moved_from_there_Å": 0.39, "s_electrons_gained_in_r²SCAN": 0.09, "initial-state_shift_in_r²SCAN_eV": 0.54, "of_which_the_change_from_the_perfect_film_eV": 0.25, "shift_with_the_hole_eV": {"r²SCAN": -0.18, "LAK": -0.23, "HSE06": -0.25}}], "other_atoms_within_4_Å": {"columns": "the atom (and its neighbours), its distance from the defect in Å, its initial-state shift in r²SCAN, and the change in that from the perfect film, in eV", "rows": ["O 155 (In2Zn, was In2Zn2) 1.64 -0.60 -0.96", "In 24 (6 O) 2.60 -0.68 -0.13", "O 135 (In3) 2.69 -0.55 -0.10", "Zn 59 (4 O) 2.78 -0.02 -0.31", "In 8 (6 O) 2.78 -0.30 0.05", "O 121 (In3, was In4) 2.94 -1.00 -0.83", "Zn 53 (5 O) 2.95 -0.15 -0.05", "In 4 (6 O) 3.17 -0.80 -0.49", "O 112 (In3Ga) 3.34 -0.24 -0.36", "O 147 (In3Zn) 3.35 0.24 -0.02", "O 148 (In2Zn) 3.43 -0.63 -0.08", "O 165 (In3Zn) 3.45 0.12 0.00", "In 3 (6 O) 3.47 -0.06 0.09", "O 132 (In3Zn) 3.47 -0.51 -0.26", "O 102 (In2Ga) 3.48 0.01 0.00", "O 109 (In3Zn) 3.58 0.20 0.13", "O 131 (In2Zn2) 3.63 -0.03 0.08", "O 153 (In2Zn2) 3.82 -0.55 -0.02", "Zn 57 (4 O) 3.99 0.01 0.08"]}, "initial-state_shifts_in_r²SCAN_of_the_cell's_95_O_other_than_a_hydroxyl's": {"mean_change_from_the_perfect_film_of_the_12_within_4_Å_eV": -0.2, "greatest_eV": {"here": 0.74, "at_the_same_sites_in_the_perfect_film": 0.89}, "number_over_+0.8_eV": {"here": 0, "at_the_same_sites_in_the_perfect_film": 2}}, "rough_addition_to_the_shifts_beside_the_defect_if_it_were_alone,_with_no_background_or_free_carriers,_as_a_point_charge_in_the_film's_calculated_static_permittivity_eV": -0.2, "mean_seconds_for_one_hole_on_16_vCPUs,_with_the_last_two_starting_from_r²SCAN's_orbitals": {"the start in PBEsol": 297, "r²SCAN": 466, "LAK": 633, "HSE06": 2706}, "run_times": ["r²SCAN ground state, with core levels and field gradients, in VASP, 2 runs (168 to 169 atoms): 431 to 777 s each on 16 vCPUs (AMD EPYC).", "single points with a core hole in r²SCAN, then LAK, then HSE06, in VASP, 3 runs (169 atoms): 3,763 to 4,531 s each on 16 vCPUs (AMD EPYC, Intel Xeon).", "LAK ground state, with core levels and field gradients, in VASP (169 atoms): 543 s on 16 vCPUs (Intel Xeon).", "HSE06 ground state, with core levels and field gradients, in VASP (169 atoms): 2,445 s on 16 vCPUs (AMD EPYC)."]}